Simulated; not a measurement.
{"fragment": "cyclo[CH2CH2CH2CHCH]", "formula": "C5H8", "face": "Rh(100)", "about": "Part of a network of reactions for the thermal atomic layer deposition of Rh on itself. The slab was cut from the crystal at rev-vdW-DF2's lattice (a = 3.811 Å), and is 7.6 Å thick, with its lowest 60% of atoms held. In rev-vdW-DF2 its surface energy is 14% above that of the lowest face that was tried, (111). In rev-vdW-DF2's tests of this slab with Cl, CO and an adatom, a finer k-mesh than the energies' moved an energy of adsorption by up to 0.01 eV (0.6%), a wider cell (where the site was the same) by 0.007 eV (0.4%), and more held layers by 0.02 eV (1.1%), where the percentages are of those energies' mean size.", "method": "Plane-wave PAW DFT. rev-vdW-DF2 made the structures and vibrations, from starts that learned potentials proposed, and r²SCAN+rVV10, optB88-vdW and RPBE are single points on those structures. optB88-vdW is close kin to rev-vdW-DF2, so their agreement shows little, and RPBE has no dispersion, so it binds large fragments too weakly. A star marks what is adsorbed. Each fragment is alone in its cell on a clean face, where a film that grows is crowded and rough. Energies are electronic, with no zero-point energy unless they say so. The slab is Rh80, with its lowest 48 atoms held, in a cell of 1.16 nm² by 25 Å, with a dipole correction. Its k-mesh is 2×2 shifted for structures and 3×3 for energies, which are extrapolated from a Gaussian smearing of 0.2 eV. Each energy had a search for lower electronic states. rev-vdW-DF2's also tested for a magnet, and the other methods have spin only where it found one. Free molecules and solids were relaxed in rev-vdW-DF2 too, in cells and meshes of their own, and each method has one cutoff for them and the slab. Atoms count as bonded within 1.22 times the sum of their covalent radii plus 0.1 Å, and hollows of different stacking aren't told apart. Wavenumbers are with the slab held still, so by the reduced mass the stretch of a bond to one of its atoms is too low, by up to about half where that atom is much the lighter.", "search": "The learned potential PET-MAD relaxed 112 starts, which were made by docking it at random sites. It then tried 96 changes to the lowest. Another learned potential relaxed 144 more starts. DFT relaxed 5 of the proposed structures.", "known_errors": ["Against 9 binding energies of H, O and small molecules on Ru, Rh and Ir, derived from measurements, the mean absolute error was 0.33 eV (29% of the mean size) in rev-vdW-DF2, 0.49 (43%) in r²SCAN+rVV10, 0.33 (29%) in optB88-vdW and 0.29 (25%) in RPBE. In rev-vdW-DF2, all of them were too strong. RPBE's error is mostly that of NH₃ and two alkanes, which it binds too weakly or not at all. In rev-vdW-DF2, 7 differences between them of over 0.2 eV (0.61 on average) were 25% off, and 100% had the right sign. So rev-vdW-DF2 missed our pass mark (0.2 eV and 25%, with differences under 50% off and 85% right in sign). Trends between faces are barely tested. No measured case had a halogen, a precursor or a large ligand, or was on Mo or a compound.", "A random 75 early fragments were searched again, about three times as hard and from another seed. In rev-vdW-DF2 that found a state over 0.1 eV lower (3% of a mean formation energy) in 6 of them, by at most 0.8 eV. The larger ones among them had had about 50 to 65 starts on PET-MAD, where later ones have 112."], "first_starts_that_became_something_else_on_PET-MAD": {"cyclo[CCH2CH2CH2CH]* + H*": 23}, "adsorption_energy_eV": {"reaction": "cyclo[CH2CH2CH2CHCH](g) → cyclo[CH2CH2CH2CHCH]*", "rev-vdW-DF2": -1.59, "r²SCAN+rVV10": -1.95, "optB88-vdW": -1.51, "RPBE": -0.25, "range": "1.70 eV, 128% of their mean size (0.44 eV without RPBE)", "signs": "agree"}, "formation_energy_eV": {"reaction": "5 CH4(g) → cyclo[CH2CH2CH2CHCH]* + 6 H2(g)", "rev-vdW-DF2": 3.22, "r²SCAN+rVV10": 3.47, "optB88-vdW": 3.29, "RPBE": 5.12, "range": "1.90 eV, 50% of their mean size (0.25 eV without RPBE)", "signs": "agree"}, "desorption": {"about": "Whole, by detailed balance with an ideal gas, assuming that every collision sticks with no barrier, on 15 sites a nm². It may react sooner. The adsorbate's atoms vibrate harmonically on a rigid slab, with imaginary modes and those under 50 cm⁻¹ raised to that, which understates the entropy of what is loosely bound.", "°C": [200, 300, 400], "rev-vdW-DF2_zero_point_change_on_adsorbing_eV": -0.06, "free_energy_of_adsorption_at_10_Pa_eV": {"rev-vdW-DF2": [-0.33, -0.06, 0.21], "r²SCAN+rVV10": [-0.7, -0.43, -0.16], "optB88-vdW": [-0.25, 0.02, 0.28]}, "log10_rate_constant_per_s": {"rev-vdW-DF2": [0.5, 3.4, 5.5], "r²SCAN+rVV10": [-3.4, 0.2, 2.7], "optB88-vdW": [1.3, 4.1, 6.0], "range": [4.7, 3.9, 3.3]}, "unbound_at_this_structure_or_too_weakly_bound_for_a_rate_in": ["RPBE"]}, "in_rev-vdW-DF2": {"bonded": "C to 2 Rh (×2); H to 1 Rh (×2)", "bonds_to_the_slab_Å": {"C1–Rh(s)": [2.15, 2.39], "H2–Rh(s)": [1.94], "C3–Rh(s)": [2.15, 2.39], "H4–Rh(s)": [1.94]}, "own_bonds_Å": {"C1–H2": 1.14, "C1–C3": 1.45, "C3–H4": 1.14, "C3–C5": 1.52, "C5–C8": 1.54, "C1–C11": 1.52, "C8–C11": 1.54}, "bader_charge_e": -0.15, "bader_charges_e": {"C1": -0.16, "C3": -0.16, "C5": 0.04, "C8": 0.03, "C11": 0.04}, "work_function_eV": {"clean": 5.37, "with_it": 4.67}, "d_band_centre_of_the_bonded_atoms_when_clean_eV": -1.69, "largest_move_of_a_slab_atom_Å": 0.12, "wavenumbers_cm-1": "58 62 107 160 226 229 331 417 578 664 806 820 863 867 882 912 986 992 1074 1087 1098 1152 1187 1197 1228 1264 1288 1302 1409 1416 1427 2438 2453 2899 2901 2913 2947 2950 3003", "poses_and_their_eV_above_it_on_the_structures_mesh": [["C to 2 Rh (×2); H to 1 Rh (×2)", 0.0], ["C to 1 Rh (×2)", 0.01], ["C to 1 Rh; C to 2 Rh", 0.01]], "structure_Å": "C1 0.00 0.00 1.88; H2 0.38 -1.08 1.86; C3 1.03 1.03 1.88; H4 2.11 0.64 1.86; C5 0.71 2.05 2.96; H6 1.33 1.82 3.85; H7 0.93 3.09 2.66; C8 -0.79 1.82 3.26; H9 -1.40 2.43 2.57; H10 -1.06 2.09 4.29; C11 -1.02 0.32 2.96; H12 -2.06 0.10 2.66; H13 -0.80 -0.30 3.85; Rh(s) -0.19 1.22 0.11; Rh(s) -0.19 -1.55 0.07; Rh(s) 2.57 1.22 0.07"}, "run_times": ["a search for a fragment's poses with the learned potential PET-MAD (93 atoms): 645 s on 16 vCPUs (AMD EPYC).", "relaxations with a learned potential, and not DFT (93 atoms): 21 s on one shared H100.", "rev-vdW-DF2 relaxation of a slab, 6 runs (80 to 93 atoms): 67 to 513 s each on 16 vCPUs (AMD EPYC, Intel Xeon).", "rev-vdW-DF2 single point on a slab, with a search for lower electronic states, 4 runs (80 to 93 atoms): 36 to 764 s each on 16 vCPUs (AMD EPYC, Intel Xeon).", "r²SCAN+rVV10 single point on a slab, with a search for lower electronic states, 2 runs (80 to 93 atoms): 157 to 451 s each on 16 vCPUs (AMD EPYC, Intel Xeon).", "optB88-vdW single point on a slab, with a search for lower electronic states, 2 runs (80 to 93 atoms): 68 to 129 s each on 16 vCPUs (AMD EPYC, Intel Xeon).", "RPBE single point on a slab, with a search for lower electronic states, 2 runs (80 to 93 atoms): 123 to 153 s each on 16 vCPUs (Intel Xeon).", "rev-vdW-DF2 force constants of an adsorbate by finite differences in the DFT code, 3 runs (93 atoms): 686 to 2,494 s each on 16 vCPUs (AMD EPYC, Intel Xeon)."]}